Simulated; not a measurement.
{"formula": "C7H8O2S", "space_group": "P2_1/c", "property": "vacancy", "of": {"defect": "C vacancy", "site": ["C", "4e", 0.4388, 0.5441, 0.7756], "charge": 0}, "method": {"name": "r²SCAN+rVV10 supercell, relaxed in a fixed cell", "program": "dft", "known_error": "In 25 pure metals the vacancy's energy was 0.3 eV from the measured one on average and up to 1.1 eV off, and five vacancies other than O's in compounds with a gap were 0.2 to 1.1 eV too low; no alloy or metallic compound was checked, and of magnetic compounds only two oxides, whose O vacancies were 0.3 and 0.9 eV too high."}, "notes": ["It is in a supercell of 144 atoms that repeats every 10.4 Å.", "Only the neutral defect was calculated, though in a crystal with a gap a charged one may cost less.", "An element's sites are numbered in the order in which the structure lists them.", "The remaining notes are on the crystal's structure and ground state.", "In a crystal of molecules, the gap in r²SCAN+rVV10 was typically 35 to 45% narrower than by G₀W₀ in our tests."], "caution": "Some of these results are doubtful; see the notes after them.", "structure": {"cell": {"a": 7.989, "b": 8.964, "c": 10.316, "beta": 111.83}, "sites": [["C", "4e", 0.0305, 0.238, 0.1234], ["C", "4e", 0.291, 0.6344, 0.7587], ["C", "4e", 0.3089, 0.7489, 0.8543], ["C", "4e", 0.3822, 0.1838, 0.5196], ["C", "4e", 0.3981, 0.069, 0.614], ["C", "4e", 0.4388, 0.5441, 0.7756], ["C", "4e", 0.4706, 0.7255, 0.4654], ["H", "4e", 0.0783, 0.1697, 0.6965], ["H", "4e", 0.0345, 0.72, 0.9828], ["H", "4e", 0.1401, 0.1625, 0.1292], ["H", "4e", 0.1642, 0.6168, 0.6721], ["H", "4e", 0.2546, 0.2031, 0.4349], ["H", "4e", 0.2824, -0.0011, 0.6017], ["H", "4e", 0.427, 0.0451, 0.2017], ["H", "4e", 0.4816, 0.6348, 0.5373], ["O", "4e", 0.04, 0.599, 0.1815], ["O", "4e", 0.1842, 0.5066, 0.4249], ["S", "4e", 0.1234, 0.6317, 0.3296]], "relaxed_in": "r²SCAN+rVV10", "starting_structure": "a measured one from the Crystallography Open Database"}, "values": {"formation_energy_with_its_atom_put_in_its_element_eV": 0.68, "element_as": "graphite (space group P6_3/mmc)", "change_of_net_moment_muB": 0.0}, "ground_state": {"method": "r²SCAN+rVV10", "program": "dft", "energy_above_hull_meV_per_atom": 194, "magnetic_order": "none"}, "notes_on_the_results": {"notes": ["Of the sites that DFT relaxed, the cheapest is C6. With no atom moved, it would take 9.12 eV in a run without spin, and perhaps far less with spin.", "Relaxing moves the nearest atom, H, by 0.64 Å outwards. That counts only the distance from the site, and the whole move is up to 2.17 Å. The distances that shorten by 0.4 Å or more, to under 3.6 Å, are 1 C–H from 2.14 to 1.10 Å, 1 C–C from 2.41 to 1.49 Å, 2 C–C from 2.78 to 2.33 Å, 2 C–H from 3.39 to 2.16 Å, 1 C–H from 3.39 to 2.28 Å, 1 H–S from 4.36 to 3.01 Å and 27 more, which may include new bonds. Further out, 1 C and 3 H move by 0.7 to 1.3 Å.", "The crystal's gap in r²SCAN+rVV10 is 4.44 eV, and the vacancy leaves 2.0 electrons in it, about 0.4 eV above the valence band. Its empty levels lie down to about 0.2 eV under the conduction band.", "A learned potential (PET-OMat) gave DFT its first guesses. It also pushed the atoms around this vacancy to look for other minima, and the lowest that it reached in that way led DFT to the form that counts. Such a search can miss a still lower one. From the undistorted crystal, DFT reached the same energy. Also relaxed: C4, 0.01 eV higher (its largest move is H's 2.31 Å, its shortest new contact is C–H at 1.10 Å and its highest filled level lies about 0.4 eV above the valence band); C5, 0.13 eV higher (its largest move is H's 1.70 Å, its shortest new contact is C–H at 1.10 Å and its highest filled level lies about 0.6 eV above the valence band); C3, 0.39 eV higher (its largest move is H's 3.09 Å, its shortest new contact is C–C at 1.50 Å and its highest filled level lies about 0.7 eV above the valence band); C1, 0.58 eV higher; C6 from its first guess, 2.26 eV higher. C7 doesn't count, since on relaxing a neighbour moves into the vacancy. A further site was relaxed only with that potential, which puts C2 higher, though it can misrank them.", "The crystal lies above a mixture that has elemental C, so C's chemical potential in it may be above the element's, which would raise the energy by as much.", "The remaining notes are on the crystal's structure and ground state.", "Its volume ends 8% smaller than in the measured structure from which it began. The calculation leaves out thermal and zero-point expansion."]}, "run_times": {"this_property": ["Choice of a supercell: 2 s on 16 vCPUs (Intel Xeon).", "The learned potential PET-OMat, relaxations of a supercell with a vacancy (143 atoms, 7 defect positions): 13 min on 16 vCPUs (Intel Xeon).", "r²SCAN+rVV10 relaxation in a fixed cell, 19 runs (9 k-points): from 37 s (144 atoms, 7 steps) to 5.1 min (143 atoms, 16 steps) on 16 vCPUs, summing to 31 min.", "r²SCAN+rVV10 single point, 45 runs: from 9 s (72 atoms, 18 k-points) to 2.2 min (143 atoms, 9 k-points, spin-polarised) on 16 vCPUs, summing to 36 min.", "Together these used 21 vCPU-hours.", "Its runs, timed or not, include those on the perfect crystal, but not any shared ones behind its element's energy."]}}